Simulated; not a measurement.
{"formula": "Mg2PdCu2", "space_group": "R-3m", "property": "relaxed structure and formation energy", "method": {"name": "r²SCAN", "program": "dft", "known_error": "On alloys and other crystals with few anions or none in our tests, it missed measured formation enthalpies by 0.05 eV per atom and volumes by 1.5% on average. Its competing phases and elements may have used any of our builds. Put on one zero, their energies agreed within 0.13 meV per atom in nine of ten, but about one magnetic run in fifty ended in another state."}, "notes": ["A learned potential took the relaxation's first steps, and DFT finished it. No distortion of lower symmetry was looked for, except any that an order of spins or orbitals brings, so the crystal may be unstable against one.", "The hull is built from a list of measured and predicted phases of these elements, in the same method. Most of those were relaxed by a learned potential and then loosely by DFT, which in a few left the potential's cell as it was.", "In our tests the cohesive energies of 22 transition metals missed by 0.4 eV per atom on average, and a compound carries its elements' errors in proportion.", "The states at the Fermi level are averaged over about 0.1 eV.", "The formation energy is relative to hcp Mg, fcc Pd (ferromagnetic in r²SCAN, unlike the real metal; the moments lower that metal by about 10 meV per Pd atom) and fcc Cu.", "Our list of phases has no other structure of this formula, so none was compared."], "structure": {"cell": {"a": 4.285, "c": 13.846}, "sites": [["Mg", "6c", 0, 0, 0.3977], ["Pd", "3a", 0, 0, 0], ["Cu", "6c", 0, 0, 0.1905]], "relaxed_in": "r²SCAN", "before_relaxation": {"source": "a calculated one from the Alexandria database", "space_group": "R-3m", "cell": {"a": 4.327, "c": 14.047}, "sites": [["Mg", "6c", 0, 0, 0.3974], ["Pd", "3a", 0, 0, 0], ["Cu", "6c", 0, 0, 0.1909]]}}, "values": {"formation_energy_eV_per_atom": -0.258, "energy_above_hull_meV_per_atom": 105, "cohesive_energy_eV_per_atom": 3.32, "band_gap_eV": 0.0, "states_at_fermi_level_per_eV_per_atom": 0.26, "unenhanced_sommerfeld_coefficient_mJ_per_K2_per_mol_of_atoms": 0.62, "density_g_per_cm3": 6.38, "volume_Å3_per_atom": 14.68, "magnetic_order": "none", "dimensions_of_bonding": 3, "is_polar": false, "nearest_neighbours_Å": {"Cu–Cu": 2.56, "Mg–Pd": 2.63}, "neighbours": {"Mg": "3 Pd at 2.63 Å, 7 Cu (3 at 2.70, 1 at 2.87 and 3 at 3.03 Å) and 4 Mg (1 at 2.83 and 3 at 3.05 Å)", "Pd": "6 Mg at 2.63 Å and 2 Cu at 2.64 Å", "Cu": "3 Cu at 2.56 Å, 1 Pd at 2.64 Å and 7 Mg (3 at 2.70, 1 at 2.87 and 3 at 3.03 Å)"}, "lowest_mixture_of_other_formulas": [{"formula": "MgCu2", "space_group": "Fd-3m", "share_of_atoms": 0.6, "formation_energy_eV_per_atom": -0.126, "structure_is_from": "the Materials Project"}, {"formula": "MgPd", "space_group": "Pm-3m", "share_of_atoms": 0.4, "formation_energy_eV_per_atom": -0.717, "structure_is_from": "the Materials Project"}], "energy_above_that_mixture_meV_per_atom": 105}, "notes_on_the_results": {"notes": ["No lower state came from starting with parallel or opposed spins."]}, "run_times": {"relaxation_and_ground_state": ["The learned potential PET-MAD, first guess at the structure, which DFT may not use (5 atoms): 12 s on 4 vCPUs (AMD EPYC).", "r²SCAN single point, 8 runs: from 5 s (5 atoms, 448 k-points, spin-polarised, light settings) to 18 s (10 atoms, 256 k-points, spin-polarised, light settings) on 4 vCPUs, summing to 70 s.", "r²SCAN single point, 2 runs (10 atoms, spin-polarised, light settings): 11 s (224 k-points) and 15 s (256 k-points) on 16 vCPUs (Intel Xeon).", "r²SCAN relaxation (5 atoms, 675 k-points, 5 steps): 13 s on 4 vCPUs (Intel Xeon).", "r²SCAN single point with band energies (5 atoms, 675 k-points, bands at 292 k-points): 14 s on 4 vCPUs (Intel Xeon).", "Together these used 14 vCPU-minutes."]}}